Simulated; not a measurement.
{"formula": "K2CdSn", "space_group": "Cmcm", "property": "refractive index and optical absorption", "method": {"name": "r²SCAN by independent particles, moved to HSE06's gap, without excitons, local fields, phonons or spin–orbit coupling", "program": "dft", "known_error": "In our tests on 54 crystals with direct gaps over 1.2 eV, it missed the refractive index measured below the gap by 3% on average, while Abbe numbers were about a quarter too high, and absorption near the edge was often only half the measured."}, "notes": ["Coordinates of k are in the reciprocal axes of the conventional cell."], "caution": "The crystal's structure or ground state is in some doubt; see the notes after the results.", "structure": {"cell": {"a": 10.929, "b": 8.58, "c": 6.457}, "sites": [["K", "8g", 0.172, 0.3567, 0.25], ["Cd", "4a", 0, 0, 0], ["Sn", "4c", 0, 0.7364, 0.25]], "relaxed_in": "r²SCAN", "starting_structure": "a calculated one from the Alexandria database"}, "values": {"refractive_index_at_long_wavelengths": 3.43, "electronic_permittivity": 11.8, "refractive_index_at_589_nm": 4.16, "refractive_index_at_589_nm_by_polarisation": {"along a": 2.47, "along b": 5.11, "along c": 4.46}, "birefringence_at_long_wavelengths": 0.842, "birefringence_at_589_nm": 2.642, "abbe_number": null, "onset_of_direct_absorption_at_1_per_μm_eV": 0.63, "onset_above_band_gap_eV": 0.34, "onset_of_direct_absorption_at_10_per_μm_eV": 1.52, "direct_absorption_at_589_nm_per_μm": 51, "efficiency_of_an_ideal_solar_cell_0.5_μm_thick_by_direct_absorption_percent": 3.7}, "ground_state": {"method": "r²SCAN", "program": "dft", "energy_above_hull_meV_per_atom": 0, "magnetic_order": "none"}, "notes_on_the_results": {"notes": ["Every transition is moved up by 0.13 eV, which makes the least direct gap 0.60 eV, as in HSE06. The band gap in HSE06 is 0.29 eV, and without phonons nothing is absorbed between the two.", "The transition across r²SCAN's least direct gap, at a point near k = (1, 0.15, 0), is weak: its Kane energy 2|p|²/m is 0.32 eV, as a mean over polarisations (0.96 along a, 0.00 along b and 0.00 along c). The first transition at that point whose mean Kane energy is 1 eV or more lies 1.66 eV higher.", "Some polarisation reaches 1 per μm at 0.60 eV, and at 0.92 eV all of them do, a spread of 0.32 eV. By axis, it is first reached at 0.60 eV along a, 0.84 eV along b and 0.92 eV along c.", "Up to 8 eV, the mean ε₂, smoothed by 0.1 eV, has peaks of 21 at 2.1 eV and 6.0 at 4.7 eV.", "Light of 589 nm lies above the direct gap, so the index there is the real part of a complex one, which we haven't tested and which can change fast with the wavelength. The mean index doesn't rise from 656 nm to 486, where it is 4.75 and 2.52, so it has no Abbe number.", "Sunlight (AM1.5G) offers 69.0 mA/cm² above the band gap of 0.29 eV, of which a film 500 nm thick on a mirror, with no reflection at its front, absorbs 59.8 by direct transitions. With only the radiative loss of a perfect absorber with that gap, a film's efficiency would be 3.7%.", "The onsets share the error of HSE06's gap. In our tests on 27 semiconductors to which it gave under 1 eV, HSE06 missed the measured gap by 0.2 eV on average.", "The remaining notes are on the crystal's structure and ground state.", "Learned potentials relaxed some other structures of this formula and put them higher, and DFT didn't calculate them, so one may still be lower.", "In r²SCAN, a gap as narrow as this crystal's is often half the real one, or less."]}, "run_times": {"this_property": ["HSE06 single point with band energies, 2 runs (8 atoms, 75 k-points): 30 s (bands at 5 k-points) and 50 s (bands at 6 k-points) on 16 vCPUs (Intel Xeon).", "r²SCAN single point with independent-particle optics (8 atoms, 120 k-points, 60-point k-mesh for the optics, 104 bands, k·p interpolation between the k-points): 86 s on 4 vCPUs (Intel Xeon).", "r²SCAN single point with independent-particle optics (8 atoms, 120 k-points, 1 k-point for the optics, 12 empty bands): 32 s on 4 vCPUs (Intel Xeon).", "Together these used 29 vCPU-minutes."]}}